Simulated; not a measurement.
{"formula": "Pa2TeS", "space_group": "R-3m", "property": "band gap", "method": {"name": "HSE06, without phonons or spin–orbit coupling", "program": "dft", "known_error": "In our tests HSE06 left no gap in two magnets that are measured to have one of about 1 eV or more."}, "notes": ["The calculation keeps the crystal's symmetry, so it could miss a gap that needs orbitals or charges to order, or atoms to pair.", "The remaining notes are on the crystal's structure and ground state.", "Few compounds of Pa have been made, so a missing competing phase is likelier than usual.", "A partly filled 5f shell has several states in r²SCAN, and a calculation can end in one that is up to 0.1 eV per atom above the lowest, with another gap and another ranking of the magnetic orders. In our tests, r²SCAN's volumes for metals with moments on uranium, plutonium or americium ran from 6% too small to 15% too large.", "The ground state's moments on protactinium are the spins alone, without the orbital moments that spin–orbit coupling brings. The real moments on protactinium, and their order, may be quite different, and in many such metals they vanish.", "DFT can miss strong correlation in the 5f bands of protactinium, so the real states at the Fermi level may be quite different."], "caution": "Some of these results are doubtful; see the notes after them.", "structure": {"cell": {"a": 4.064, "c": 20.796}, "sites": [["Pa", "6c", 0, 0, 0.2324], ["Te", "3a", 0, 0, 0], ["S", "3b", 0, 0, 0.5]], "relaxed_in": "r²SCAN", "starting_structure": "a calculated one from the Alexandria database"}, "values": {"band_gap_eV": 0.0, "sizes_of_the_largest_moments_within_atomic_spheres_μB": {"Pa": 0.86}}, "ground_state": {"method": "r²SCAN", "program": "dft", "energy_above_hull_meV_per_atom": 38, "band_gap_eV": 0.0, "band_gap_with_spin_orbit_eV": 0.0, "magnetic_order": "ferromagnetic", "kind_of_order_is_decided_in_this_method": false}, "notes_on_the_results": {"notes": ["Neither spin has a gap at the Fermi level in HSE06.", "HSE06's state is the lower of two that were found with the d or f orbitals filled differently, by 53 meV per atom.", "HSE06's run for the gap ends with other moments than the ground state's: the net moment per formula unit goes from 1.00 to 2.23 μB.", "The remaining notes are on the crystal's structure and ground state.", "The magnetic order is undecided, since the lowest states are too close to rank with confidence. DFT often gives a metal weak moments that the real one lacks, so this one's may not be real.", "The moments vanish in a run with spin–orbit coupling, so the magnetic order that is given may exist only without it."]}, "run_times": {"this_property": ["HSE06 single point with band energies, 2 runs (4 atoms, 196 k-points, bands at 10 k-points, spin-polarised): 3.3 to 4.8 min each on 16 vCPUs (Intel Xeon).", "PBEsol+U single point, 3 runs (4 atoms, 36 k-points, spin-polarised): 6 to 10 s each on 4 vCPUs (Intel Xeon), summing to 24 s.", "PBEsol+U search for the lowest filling of the orbitals (4 atoms, 36 k-points, spin-polarised, light settings): 8 s on 4 vCPUs (Intel Xeon).", "Together these used 2.2 vCPU-hours."]}}